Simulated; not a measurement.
{"formula": "Hf4Mo2C3As3", "space_group": "C2/c", "property": "Bader charges", "method": {"name": "r²SCAN, with Bader's analysis of the density", "program": "our DFT code", "known_error": "In our tests on over 100 crystals, our DFT code's and VASP's mean charges of an element differed by 0.01 e in the median, and by about 0.3 e at most, in perchlorates, where our DFT code's match a calculation with all the electrons."}, "notes": ["A Bader charge is not an oxidation state: in a salt it's usually smaller, and in an alloy it also counts how the atoms share the space.", "Our own script averages the atoms' charges, and gives any maximum of the density on a bond between two like atoms of a non-metal or metalloid to those atoms.", "Electrons between the atoms, as in an electride, count as an atom's unless the density has a maximum there.", "The values leave out spin–orbit coupling."], "values": {"mean_charges_e": {"Hf": 1.85, "Mo": 1.03, "C": -1.93, "As": -1.22}, "mean_basin_volumes_Å3": {"Hf": 12.1, "Mo": 13.7, "C": 12.8, "As": 21.3}}, "structure": {"cell": {"a": 10.098, "b": 5.851, "c": 12.508, "beta": 105.49}, "sites": [["Hf", "8f", 0.1172, 0.0832, 0.1017], ["Hf", "8f", 0.2162, 0.0837, 0.3983], ["Mo", "8f", 0.0575, 0.4151, 0.9156], ["C", "4c", 0.25, 0.25, 0], ["C", "8f", 0.0846, 0.2461, 0.5001], ["As", "4e", 0, 0.8917, 0.25], ["As", "8f", 0.1551, 0.428, 0.251]], "relaxed_in": "r²SCAN", "starting_structure": "a calculated one from the Open Quantum Materials Database"}, "ground_state": {"method": "r²SCAN", "program": "our DFT code", "energy_above_hull_meV_per_atom": 20, "magnetic_order": "none"}, "run_times": {"this_property": ["Our DFT code, r²SCAN single point with Bader charges (24 atoms, 288 k-points): 78 s on 16 vCPUs (Intel Xeon)."]}}